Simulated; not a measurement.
{"formula": "Mn2GeO4", "space_group": "Imma", "property": "band gap and magnetic moments under pressure", "method": {"name": "r²SCAN+U (U = 1.7 eV on Mn), from cells of slightly less and more volume with the shape and atoms relaxed, at 0 K", "program": "dft", "known_error": "In our tests of r²SCAN on nine mostly stiff crystals without moments, the gap's dE/d ln V was on average 1.0 eV from the measured one and its dE/dP 7 meV per GPa, though a soft crystal's error per GPa can be many times that, and those tests say nothing of a magnet's slopes."}, "notes": ["The remaining notes are on the crystal's structure and ground state.", "The measured crystal that matches it was made under high pressure, and may be only metastable at normal pressure.", "In our tests on oxides of divalent Mn or Ni, the gap in r²SCAN with a U was mostly too narrow, by up to 1.8 eV.", "r²SCAN+U can choose the wrong magnetic order, or give one to a crystal that really has none."], "caution": "The crystal's structure or ground state is in some doubt; see the notes after the results.", "values": {"gap_slope_with_pressure_meV_per_GPa": -7.8, "gap_slope_with_log_volume_eV": 1.23, "least_direct_gap_slope_with_log_volume_eV": 1.07, "log_moment_slope_with_log_volume": 0.1, "hydrostatic_bulk_modulus_GPa": 157}, "measured": ["Measured on Mn2GeO4 (olivine, Pnma): bulk modulus 123 GPa (powder, 300 K, high-pressure synchrotron x-ray diffraction)."], "structure": {"cell": {"a": 6.037, "b": 12.107, "c": 8.774}, "sites": [["Mn", "4a", 0, 0, 0], ["Mn", "4e", 0, 0.25, 0.0316], ["Mn", "8g", 0.25, 0.6285, 0.25], ["Ge", "8h", 0, 0.1192, 0.3836], ["O", "4e", 0, 0.25, 0.2801], ["O", "4e", 0, 0.25, 0.786], ["O", "8h", 0, 0.0084, 0.2537], ["O", "16j", 0.2415, 0.1233, 0.4959]], "relaxed_in": "r²SCAN+U (U = 1.7 eV on Mn)", "starting_structure": "a measured one from the Crystallography Open Database"}, "ground_state": {"method": "r²SCAN+U", "program": "dft", "energy_above_hull_meV_per_atom": 0, "band_gap_eV": 1.06, "magnetic_order": "ferrimagnetic"}, "notes_on_the_results": {"notes": ["With 2% less and more volume (steps of 0.02 in ln V), and the shape and atoms relaxed, in the same magnetic order, the pressure changes by +3.29 and −2.99 GPa, which is a bulk modulus of 157 GPa. Each 1% of volume changes a by 0.29%, b by 0.30% and c by 0.41%.", "The r²SCAN+U gap changes by −25 meV when squeezed and by +25 meV when stretched, so dE/d ln V is 1.23 eV and dE/dP is −7.8 meV per GPa.", "The least direct gap changes by −21 meV when squeezed and by +22 meV when stretched, so its dE/d ln V is 1.07 eV and its dE/dP is −6.8 meV per GPa.", "The integral of the spin density's size, which is 1.37 μB per atom, changes by −0.21% when squeezed and by +0.20% when stretched, so d ln m/d ln V is 0.10.", "The remaining notes are on the crystal's structure and ground state.", "Its opposed Mn moments are equal, as in an antiferromagnet, and it counts as ferrimagnetic only because no symmetry relates their sites.", "In rougher runs, whose k-points may differ, another magnetic order lies only 2.3 meV per Mn above the one that is given, and has a gap in r²SCAN+U that is about 0.5 eV wider.", "In its magnetic order, a distortion shifts atoms by up to 0.02 Å, which is averaged out in the structure that is given."]}, "run_times": {"this_property": ["r²SCAN+U relaxation in a fixed cell, 6 runs (28 atoms, 135 k-points, spin-polarised): from 35 s (2 steps) to 70 s (4 steps) on 16 vCPUs (AMD EPYC), summing to 5.1 min.", "r²SCAN+U single point with band energies, 3 runs (28 atoms, 135 k-points, bands at 38 k-points, spin-polarised): 31 s to 2.0 min each on 16 vCPUs, summing to 3.7 min.", "Together these used 2.3 vCPU-hours."]}}